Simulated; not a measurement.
{"formula": "Ba2PF", "space_group": "P3m1", "property": "refractive index and optical absorption", "method": {"name": "r²SCAN+rVV10 by independent particles, moved to HSE06's gap, without excitons, local fields, phonons or spin–orbit coupling", "program": "dft", "known_error": "In our tests on 54 crystals with direct gaps over 1.2 eV, it missed the refractive index measured below the gap by 3% on average, while Abbe numbers were about a quarter too high, and absorption near the edge was often only half the measured."}, "notes": ["The onsets share the error of HSE06's gap. In our tests on 150 semiconductors to which it gave 1 to 4 eV, HSE06 missed the measured gap by 0.3 eV on average, and was up to about 1 eV too narrow in ionic ones.", "The remaining notes are on the crystal's structure and ground state.", "The gap in r²SCAN+rVV10 is typically 20 to 30% too narrow, by our tests."], "caution": "Some of these results are doubtful; see the notes after them.", "structure": {"cell": {"a": 4.583, "c": 7.153}, "sites": [["Ba", "1a", 0, 0, 0], ["Ba", "1b", "1/3", "2/3", 0.4779], ["P", "1c", "2/3", "1/3", 0.217], ["F", "1a", 0, 0, 0.6343]], "relaxed_in": "r²SCAN+rVV10", "starting_structure": "a calculated one from the Alexandria database"}, "values": {"refractive_index_at_long_wavelengths": 2.41, "electronic_permittivity": 5.81, "refractive_index_at_589_nm": 3.02, "refractive_index_at_589_nm_by_polarisation": {"across c": 3.07, "along c": 2.92}, "birefringence_at_long_wavelengths": 0.005, "birefringence_at_589_nm": 0.154, "abbe_number": null, "onset_of_direct_absorption_at_1_per_μm_eV": 1.93, "onset_above_band_gap_eV": 0.13, "onset_of_direct_absorption_at_10_per_μm_eV": 2.32, "direct_absorption_at_589_nm_per_μm": 3.4, "efficiency_of_an_ideal_solar_cell_0.5_μm_thick_by_direct_absorption_percent": 21.9}, "ground_state": {"method": "r²SCAN+rVV10", "program": "dft", "energy_above_hull_meV_per_atom": 118, "magnetic_order": "none"}, "notes_on_the_results": {"notes": ["Every transition is moved up by 0.49 eV, which makes the least direct gap 1.91 eV, as in HSE06. The band gap in HSE06 is 1.80 eV, and without phonons nothing is absorbed between the two.", "The transition across r²SCAN+rVV10's least direct gap, at Γ, is allowed: its Kane energy 2|p|²/m is 1.93 eV, as a mean over polarisations (2.9 across c and 0.00 along c). That is summed over the 2 transitions within about 0.03 eV of the lowest.", "Some polarisation reaches 1 per μm at 1.92 eV, and at 2.36 eV all of them do, a spread of 0.44 eV. By axis, it is first reached at 1.92 eV across c and 2.36 eV along c.", "Up to 9 eV, the mean ε₂, smoothed by 0.1 eV, has peaks of 10 at 3.1 eV and 5.4 at 6.8 eV.", "Light of 589 nm lies above the direct gap, so the index there is the real part of a complex one, which we haven't tested and which can change fast with the wavelength. The mean index rises by 0.2399 from 656 to 486 nm, for an Abbe number of 8.4, which doesn't count, since the crystal absorbs at or near those wavelengths.", "Sunlight (AM1.5G) offers 19.6 mA/cm² above the band gap of 1.80 eV, of which a film 500 nm thick on a mirror, with no reflection at its front, absorbs 15.9 by direct transitions. With only the radiative loss of a perfect absorber with that gap, a film's efficiency would be 21.9%."]}, "run_times": {"this_property": ["HSE06 single point (4 atoms, 144 k-points): 10 s on 16 vCPUs (AMD EPYC).", "r²SCAN+rVV10 single point with independent-particle optics (4 atoms, 144 k-points, 50 bands, k·p interpolation between the k-points): 22 s on 4 vCPUs (AMD EPYC).", "r²SCAN+rVV10 single point with independent-particle optics (4 atoms, 144 k-points, 1 k-point for the optics, 18 empty bands): 15 s on 4 vCPUs (AMD EPYC).", "Together these used 5.1 vCPU-minutes."]}}